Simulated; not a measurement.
{"title": "Rh dissolved in θ-TaN", "series": ["Guests in θ-TaN, between the sites", "Guests in θ-TaN, on the N site", "Guests in θ-TaN, on the Ta site", "Rh in conducting nitrides, between the sites", "Rh in conducting nitrides, on a metal's site", "Rh in conducting nitrides, on a non-metal's site"], "method": "Plane-wave PAW DFT in our DFT code, in a neutral periodic cell of the ideal crystal, of fixed size, at 0 K, with no zero-point energy or spin–orbit coupling. The learned potential PET-OMat-S 1.0 proposed starting structures, and gives none of the values. r²SCAN relaxed them with quicker settings: a 2×2×2 k-mesh, a smearing of 0.2 eV, coarser grids, larger cores for a host's late metals, and plane waves that fade out around 390 eV. r²SCAN's energies are single points at those structures, on a 6×6×6 mesh (interpolated from a coarser one) with that cutoff at 510 eV and a search for lower electronic and magnetic states, and are extrapolated from a smearing of 0.1 eV to none. PBEsol, RPBE and optB86b-vdW gave single points on the coarse mesh, with spin only where r²SCAN has moments and with those structures stretched to each one's own lattice, and take r²SCAN's correction for the mesh. Tantalum has 13 valence electrons.", "definitions": "A solution energy is that of putting one guest atom in the crystal, and is positive where that costs energy. The guest comes from face-centred cubic Rh. A removed host atom goes to a reservoir at either of two limits. Each is where the host meets that pure element (body-centred cubic Ta; N₂ gas) or, if that comes first, where the other element's vacancies cost nothing. Each method has its own limits, which are named as in r²SCAN. These are outer bounds, which ignore antisites, the host's other compounds and any that the guest would form. A relaxation volume is by how much the defect would swell the crystal at a fixed shape (which the bulk modulus also assumes), from the cell's pressure. The strain energy is roughly what that swelling would take off the solution energy, and hasn't been taken off. A route's highest saddle includes the making of any vacancy, and so is its activation energy in equilibrium, along its easiest direction. Routes and sites that aren't listed aren't compared, and may be lower.", "known_errors": "These solution energies haven't been checked against measurements. Interstitials' barriers in compounds haven't been checked against measurements. In compounds, activation energies were on average 51% off the measured ones, and 9 of 10 were too high. That misses our mark for the values. In tests, a final mesh 1.6 times as dense moved 9 solution energies by 0.03 eV on average (0.9% of their size, and 0.06 eV at most). Cells of twice the size moved 15 solution energies by 0.05 eV on average (1.4% of their size, and 0.19 eV at most). VASP in our DFT code's place moved 9 solution energies by 0.01 eV on average (0.3% of their size, and 0.03 eV at most).", "host": {"name": "θ-TaN", "structure": "WC type", "space_group": "P-6m2 (187)", "r²SCAN lattice constants, Å": [2.936, 2.936, 2.885], "r²SCAN bulk modulus, GPa": 357, "supercell": "128 sites, at least 11.54 Å from their images", "formation energy, eV per atom": {"r²SCAN": -1.33, "PBEsol": -1.33, "RPBE": -0.94, "optB86b-vdW": -1.33}, "r²SCAN mean Bader charges, e": {"Ta": 1.66, "N": -1.66}, "r²SCAN chemical potentials, in eV from the pure elements'": {"Ta-rich": {"Ta": 0.0, "N": -2.65}, "N-rich": {"Ta": -2.65, "N": 0.0}}}, "sites": {"on the Ta site": {"solution energy, eV": {"against pure Ta": {"r²SCAN": 3.77, "PBEsol": 3.63, "RPBE": 3.35, "optB86b-vdW": 3.62}, "Ta-rich": {"r²SCAN": 3.77, "PBEsol": 3.63, "RPBE": 3.35, "optB86b-vdW": 3.62}, "N-rich": {"r²SCAN": 1.12, "PBEsol": 0.97, "RPBE": 1.46, "optB86b-vdW": 0.95}}, "agreement": "r²SCAN, PBEsol, RPBE and optB86b-vdW put its value against pure Ta from 3.35 to 3.77 eV, a spread of 11% of r²SCAN's value.", "in r²SCAN": {"guest's nearest atoms' distances, Å": {"N": [2.16, 2.16, 2.17, 2.6, 2.6, 2.6], "Ta": [2.58]}, "guest's Bader charge, e": 0.03, "guest's Bader volume, Å³": 14.6, "guest's moment, μB": 0.0, "relaxation volume, Å³": 0.4, "those distances in the perfect crystal, Å": {"N": [2.23, 2.23, 2.23, 2.23, 2.23, 2.23], "Ta": [2.88, 2.88]}, "guest's distance from the site, Å": 0.31, "largest move of a host atom, Å": 0.16, "strain energy of the fixed cell, eV": 0.0, "atoms around the guest (x y z from it, Å)": "N 0.00 1.81 -1.18; N -1.57 -0.91 -1.18; N 1.57 -0.91 -1.18; Ta 0.00 0.00 -2.58; N 0.00 1.83 1.84; N -1.58 -0.92 1.84; N 1.59 -0.92 1.84; Ta -1.43 2.53 0.32; Ta 1.43 2.53 0.32; Ta -2.91 -0.03 0.32; Ta 2.91 -0.03 0.32; Ta -1.48 -2.51 0.32; Ta 1.48 -2.51 0.32; Ta 0.00 0.00 3.09"}}, "on the N site": {"solution energy, eV": {"against pure N": {"r²SCAN": 9.66, "PBEsol": 9.67, "RPBE": 8.55, "optB86b-vdW": 9.48}, "Ta-rich": {"r²SCAN": 7.01, "PBEsol": 7.0, "RPBE": 6.66, "optB86b-vdW": 6.81}, "N-rich": {"r²SCAN": 9.66, "PBEsol": 9.67, "RPBE": 8.55, "optB86b-vdW": 9.48}}, "agreement": "r²SCAN, PBEsol, RPBE and optB86b-vdW put its value against pure N from 8.55 to 9.67 eV, a spread of 12% of r²SCAN's value.", "in r²SCAN": {"guest's nearest atoms' distances, Å": {"Ta": [2.38, 2.38, 2.38, 2.38, 2.38, 2.38], "N": [2.94, 2.95, 2.99, 2.99, 2.99, 2.99, 2.99, 2.99]}, "guest's Bader charge, e": -1.09, "guest's Bader volume, Å³": 14.7, "guest's moment, μB": 0.0, "relaxation volume, Å³": 15.3, "those distances in the perfect crystal, Å": {"Ta": [2.23, 2.23, 2.23, 2.23, 2.23, 2.23], "N": [2.88, 2.88]}, "guest's distance from the site, Å": 0.0, "largest move of a host atom, Å": 0.16, "strain energy of the fixed cell, eV": 0.19, "atoms around the guest (x y z from it, Å)": "Ta 0.00 -1.83 -1.52; Ta 1.59 0.92 -1.52; Ta -1.59 0.92 -1.52; Ta 0.00 -1.83 1.53; Ta -1.58 0.91 1.53; Ta 1.58 0.91 1.53; N 0.00 0.00 -2.94; N 0.00 0.00 2.95; N -1.47 -2.60 0.00; N -1.52 2.57 0.00; N 1.47 -2.60 0.00; N 1.52 2.57 0.00; N -2.99 0.03 0.00; N 2.99 0.03 0.00"}}, "added, as an interstitial": {"solution energy, eV": {"r²SCAN": 11.14, "PBEsol": 10.95, "RPBE": 10.44, "optB86b-vdW": 10.84}, "agreement": "r²SCAN, PBEsol, RPBE and optB86b-vdW put it from 10.44 to 11.14 eV, a spread of 6% of r²SCAN's value.", "in r²SCAN": {"form": "The guest lies off the sites, 1.53 Å from the nearest.", "guest's nearest atoms' distances, Å": {"N": [1.93, 1.98, 2.09], "Ta": [2.32, 2.32, 2.44, 2.44, 2.49, 2.49]}, "guest's Bader charge, e": -0.71, "guest's Bader volume, Å³": 12.8, "guest's moment, μB": 0.0, "relaxation volume, Å³": 22.8, "atoms around the guest (x y z from it, Å)": "N 0.57 -1.84 0.00; N -1.49 1.31 0.00; N 1.73 1.17 0.00; Ta -1.54 -0.70 -1.58; Ta -1.54 -0.70 1.58; Ta 1.75 -0.80 1.51; Ta 1.75 -0.80 -1.51; Ta 0.14 1.99 1.48; Ta 0.14 1.99 -1.48; N -2.84 -1.51 0.00; N 0.13 -1.56 2.91; N 0.13 -1.56 -2.91; N -1.36 1.03 2.91; N -1.36 1.03 -2.91; N 1.61 1.02 2.88; N 1.61 1.02 -2.88", "strain energy of the fixed cell, eV": 0.42}}}, "compared": {"Ta-rich": {"lowest of these sites": {"r²SCAN": "Ta site", "PBEsol": "Ta site", "RPBE": "Ta site", "optB86b-vdW": "Ta site"}, "each route's highest saddle over the guest on its lowest site, eV": {"as an interstitial": {"r²SCAN": 9.81, "PBEsol": 9.74, "RPBE": 9.36, "optB86b-vdW": 9.56}, "by Ta vacancies": {"r²SCAN": 6.13, "PBEsol": 6.5, "RPBE": 5.56, "optB86b-vdW": 6.4}, "by N vacancies": {"r²SCAN": 8.84, "PBEsol": 8.49, "RPBE": 8.27, "optB86b-vdW": 8.39}}, "lowest of these routes": {"r²SCAN": "by Ta vacancies", "PBEsol": "by Ta vacancies", "RPBE": "by Ta vacancies", "optB86b-vdW": "by Ta vacancies"}}, "N-rich": {"lowest of these sites": {"r²SCAN": "Ta site", "PBEsol": "Ta site", "RPBE": "Ta site", "optB86b-vdW": "Ta site"}, "each route's highest saddle over the guest on its lowest site, eV": {"as an interstitial": {"r²SCAN": 12.47, "PBEsol": 12.41, "RPBE": 11.25, "optB86b-vdW": 12.23}, "by Ta vacancies": {"r²SCAN": 3.48, "PBEsol": 3.83, "RPBE": 3.67, "optB86b-vdW": 3.73}, "by N vacancies": {"r²SCAN": 16.8, "PBEsol": 16.49, "RPBE": 13.94, "optB86b-vdW": 16.39}}, "lowest of these routes": {"r²SCAN": "by Ta vacancies", "PBEsol": "by Ta vacancies", "RPBE": "by Ta vacancies", "optB86b-vdW": "by Ta vacancies"}}}, "run_times": ["r²SCAN relaxation of the perfect supercell, in our DFT code (128 atoms): 56 s on 16 vCPUs (AMD EPYC).", "r²SCAN single points at the full cutoff, on the fine mesh with a search for lower electronic states, and on the coarse mesh, in our DFT code (128 atoms): 532 s on 16 vCPUs (AMD EPYC).", "single points in PBEsol, RPBE, optB86b-vdW, in our DFT code (128 atoms): 117 s on 8 vCPUs (AMD EPYC).", "relaxations of a reference crystal or molecule in each functional, in our DFT code, 8 runs (1 to 2 atoms): 5 to 23 s each on 8 vCPUs (AMD EPYC).", "a search for single sites' forms with the learned potential PET-OMat-S 1.0, which only proposes structures, 2 runs (128 atoms): 86 to 130 s each on 4 vCPUs (AMD EPYC).", "r²SCAN relaxations of one site, in our DFT code, 2 runs (128 atoms): 238 to 263 s each on 8 vCPUs (AMD EPYC 9755).", "r²SCAN single points at the full cutoff, on the fine mesh with a search for lower electronic states, and on the coarse mesh, in our DFT code, 5 runs (128 to 129 atoms): 31 to 41 s each on one H100.", "single points in PBEsol, RPBE, optB86b-vdW, in our DFT code, 3 runs (128 to 129 atoms): 10 to 26 s each on one H100.", "a search for forms and paths with the learned potential PET-OMat-S 1.0, which only proposes structures (129 atoms): 1,672 s on 8 vCPUs (AMD EPYC).", "a stretch of the search for the lowest path, which is many r²SCAN relaxations and elastic bands, in our DFT code (129 atoms): 214 s on one H100."]}